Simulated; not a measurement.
{"step": "SiOC(CH3)(CHC(CH3)(O))* → acac* + Si*", "abbreviations": {"acac": "acetylacetonate, C5H7O2"}, "face": "IrSi(011)", "about": "Part of a network of reactions for the thermal atomic layer deposition of IrSi on itself. The slab was cut from the crystal at rev-vdW-DF2's lattice (a = 5.556, b = 3.295, c = 6.265 Å), and is 7.4 Å thick, with its lowest 50% of atoms held and Si outermost. In rev-vdW-DF2 it had the lowest surface energy, by only 1 to 3%, of 38 endings of 9 low-index faces that aren't polar, each in its smallest cell, at chemical potentials midway between those of the film's equilibria with its two neighbouring solids. In rev-vdW-DF2's tests of this slab with Cl, CO and an adatom, a finer k-mesh than the energies' moved an energy of adsorption by up to 0.03 eV (1.6%), and more held layers by 0.07 eV (4.1%), where the percentages are of those energies' mean size.", "method": "Plane-wave PAW DFT in our DFT code. rev-vdW-DF2 made the structures and vibrations, from starts that learned potentials proposed, and r²SCAN+rVV10, optB88-vdW and RPBE are single points on those structures. optB88-vdW is close kin to rev-vdW-DF2, so their agreement shows little, and RPBE has no dispersion, so it binds large fragments too weakly. A star marks what is adsorbed. Each fragment is alone in its cell on a clean face, where a film that grows is crowded and rough. Energies are electronic, with no zero-point energy unless they say so. The slab is Ir48Si48, with its lowest 48 atoms held, in a cell of 1.57 nm² by 25 Å, with a dipole correction. Its k-mesh is 2×2 shifted for structures and 2×2 shifted for energies, which are extrapolated from a Gaussian smearing of 0.2 eV. Each energy had a search for lower electronic states. rev-vdW-DF2's also tested for a magnet, and the other methods have spin only where it found one. Wavenumbers are with the slab held still, so by the reduced mass the stretch of a bond to one of its atoms is too low, by up to about half where that atom is much the lighter. Reactants and products are each at their lowest found, and apart, from runs that aren't among those timed here. Atoms count as bonded within 1.22 times the sum of their covalent radii plus 0.1 Å, and hollows of different stacking aren't told apart.", "search": "The learned potential PET-MAD began 18 scans and 40 guesses with the bonds half made, and refined the lowest, which it also tried at 24 other places. Another learned potential climbed from 32 copies of the lowest tops. DFT tried 4 of the lowest paths, and a lower one may exist. Moves between sites and conformers are taken to be faster than the step. One calculator jumped between all these structures, which is the likely cause of any warning on its trajectory's energy.", "known_errors": ["Against 15 barriers of small molecules on Ru, Rh, Ir and NiAl, derived from measurements (three are those of functionals that match molecular beams, one of them RPBE), the mean absolute error was 0.41 eV (46% of the mean size) in rev-vdW-DF2, 0.50 (55%) in r²SCAN+rVV10, 0.35 (39%) in optB88-vdW and 0.16 (18%) in RPBE. On average rev-vdW-DF2 put the 7 from the gas 0.56 eV (77%) too low, the 5 splittings on the surface 0.29 eV (31%) too low and the 3 recombinations 0.28 eV (22%) too high. In rev-vdW-DF2, 29 differences between them of over 0.2 eV (0.87 on average) were 58% off, and 86% had the right sign. So rev-vdW-DF2 missed our pass mark (0.2 eV and 25%, with differences under 50% off and 85% right in sign). RPBE met it. Trends between faces are barely tested. No measured case had a halogen, a precursor or a large ligand, or was on Mo or a silicide.", "A random 162 steps were searched again on PET-MAD alone, about three times as hard and from another seed. In rev-vdW-DF2 its top was over 0.1 eV lower (about 14% of a typical barrier) in 24, and that much higher in 11. Only 10 of the lower ones were converged saddles that lead to the products, and those were at most 0.5 eV lower.", "As a test of the program alone, VASP made r²SCAN+rVV10 single points on the same structures for 1099 steps of smaller fragments without spin. Its barriers differed from our DFT code's by a mean 0.004 eV (0.6% of their mean size), and by at most 0.03."], "outcome": "The top is a saddle that was converged on DFT's forces, with a negative curvature along its mode. DFT relaxations from its two sides gave the structures before and after it. Those could stop at 0.05 eV/Å, so either may be a shelf and no true minimum.", "top_above_the_reactants_eV": {"rev-vdW-DF2": 1.02, "r²SCAN+rVV10": 1.25, "optB88-vdW": 1.01, "RPBE": 0.58, "range": "0.67 eV, 69% of their mean size (0.24 eV without RPBE)"}, "reaction_energy_eV": {"rev-vdW-DF2": 0.17, "r²SCAN+rVV10": 0.13, "optB88-vdW": 0.38, "RPBE": 0.39, "range": "0.26 eV, 97% of their mean size (0.25 eV without RPBE)", "signs": "agree"}, "rates": {"about": "By transition-state theory, at kT/h over the highest in free energy of the top and the two sides, with no tunnelling, diffusion or count of equivalent paths. Where two fragments meet, a constant is per site, and is to be multiplied by both coverages. The adsorbate's atoms vibrate harmonically on a rigid slab, with imaginary modes and those under 50 cm⁻¹ raised to that, which understates the entropy of what is loosely bound.", "°C": [200, 300, 400], "forward": {"rev-vdW-DF2_zero_point_change_to_the_top_eV": -0.04, "rev-vdW-DF2_prefactor_over_the_top_at_300_°C_per_s": "4.2e+14", "log10_rate_constant_per_s": {"rev-vdW-DF2": [4.1, 6.0, 7.4], "r²SCAN+rVV10": [1.7, 4.1, 5.7], "optB88-vdW": [4.2, 6.1, 7.5], "RPBE": [8.6, 9.4, 9.9], "range": [6.9, 5.3, 4.2], "range_without_RPBE": [2.5, 2.0, 1.8]}}, "backward": {"rev-vdW-DF2_zero_point_change_to_the_top_eV": -0.02, "rev-vdW-DF2_prefactor_over_the_top_at_300_°C_per_s": "1.4e+15", "log10_rate_constant_per_s": {"rev-vdW-DF2": [6.1, 7.8, 9.0], "r²SCAN+rVV10": [3.3, 5.5, 7.0], "optB88-vdW": [8.5, 9.8, 10.7], "RPBE": [13.0, 13.1, 13.1], "range": [9.7, 7.6, 6.1], "range_without_RPBE": [5.2, 4.3, 3.7]}}}, "in_rev-vdW-DF2": {"apart": {"SiOC(CH3)(CHC(CH3)(O))*": "O to 1 Si; C to 1 Si; Si to 2 Ir and 1 Si", "acac*": "C to 1 Ir (×3); O to 1 Si (×2)", "Si*": "Si to 3 Ir and 2 Si"}, "along_the_path": {"before": {"eV_against_the_top_on_the_structures_mesh": -0.7, "parting_O14–Si15_Å": 1.73, "bonded": "O to 1 Si; Si to 3 Ir and 2 Si"}, "top": {"eV_against_the_top_on_the_structures_mesh": 0.0, "parting_O14–Si15_Å": 2.88, "bonded": "O to 1 Si; Si to 3 Ir and 2 Si"}, "after": {"eV_against_the_top_on_the_structures_mesh": -0.81, "parting_O14–Si15_Å": 3.94, "bonded": "O to 1 Si (×2); Si to 3 Ir and 2 Si"}}, "at_the_top": {"bonds_to_the_slab_Å": {"O6–Si(s)": [1.69], "Si15–Ir(s)": [2.42, 2.55, 2.62], "Si15–Si(s)": [2.64, 2.75]}, "own_bonds_Å": {"C1–C5": 1.49, "C5–O6": 1.35, "C5–C7": 1.36, "C7–C9": 1.46, "C9–C10": 1.52, "C9–O14": 1.24}, "bader_charge_e": -0.14, "bader_charges_e": {"C1": 0.02, "C5": 0.58, "O6": -1.36, "C7": -0.04, "C9": 0.92, "C10": -0.01, "O14": -1.13, "Si15": 0.71}, "work_function_eV": {"clean": 4.95, "with_it": 4.57}, "d_band_centre_of_the_bonded_atoms_when_clean_eV": -2.12, "largest_move_of_a_slab_atom_Å": 0.23, "wavenumbers_cm-1": "40i 46 54 64 88 119 122 137 139 185 189 195 288 336 344 460 499 540 622 628 806 892 905 996 996 1013 1016 1158 1195 1327 1340 1356 1409 1411 1418 1421 1547 1637 2898 2934 2975 2991 3044 3050 3087", "structure_Å": "C1 0.00 0.00 2.90; H2 0.40 0.96 3.27; H3 0.49 -0.19 1.93; H4 0.26 -0.81 3.60; C5 -1.47 0.12 2.70; O6 -1.83 1.15 1.90; C7 -2.38 -0.70 3.30; H8 -1.96 -1.49 3.93; C9 -3.83 -0.64 3.22; C10 -4.57 -1.79 3.88; H11 -4.35 -1.82 4.96; H12 -4.21 -2.75 3.46; H13 -5.64 -1.69 3.71; O14 -4.48 0.26 2.66; Si15 -4.81 2.52 0.91; Si(s) -2.02 1.17 0.22; Si(s) -5.03 3.09 -1.65; Ir(s) -4.37 0.84 -0.76; Ir(s) -2.86 3.38 -0.49; Ir(s) -6.92 1.93 -0.51; Si(s) -6.77 4.24 0.07"}}, "run_times": ["a search for a fragment's poses with the learned potential PET-MAD (111 atoms): 882 s on 16 vCPUs (AMD EPYC).", "a search for a step's saddles with the learned potential PET-MAD (111 atoms): 2,678 s on 16 vCPUs (Intel Xeon).", "rev-vdW-DF2 search for a saddle and its ends in our DFT code, with the learned potential PET-MAD choosing the steps (111 atoms): 3,779 s on 16 vCPUs (AMD EPYC).", "rev-vdW-DF2 relaxation of a slab in our DFT code (96 atoms): 55 s on 16 vCPUs (AMD EPYC).", "rev-vdW-DF2 single point on a slab in our DFT code, with a search for lower electronic states, 3 runs (96 to 111 atoms): 29 to 418 s each on 16 vCPUs (AMD EPYC, Intel Xeon).", "r²SCAN+rVV10 single point on a slab in our DFT code, with a search for lower electronic states, 2 runs (96 to 111 atoms): 116 to 248 s each on 16 vCPUs (AMD EPYC, Intel Xeon).", "optB88-vdW single point on a slab in our DFT code, with a search for lower electronic states, 2 runs (96 to 111 atoms): 31 to 42 s each on 16 vCPUs (AMD EPYC).", "RPBE single point on a slab in our DFT code, with a search for lower electronic states, 2 runs (96 to 111 atoms): 21 to 119 s each on 16 vCPUs (AMD EPYC, Intel Xeon).", "searches for saddles and their ends with a learned potential, and not DFT (111 atoms): 11 s on one shared H100.", "rev-vdW-DF2 force constants of an adsorbate by finite differences in our DFT code, 3 runs (111 atoms): 550 to 2,359 s each on 16 vCPUs (AMD EPYC, Intel Xeon)."]}